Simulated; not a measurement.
{"formula": "Ba2Cu3O4Cl2", "space_group": "I4/mmm", "property": "relaxed structure and ground state", "method": {"name": "SCAN", "program": "VASP 6.6.1", "in_general": "The crystal is relaxed with density functional theory in VASP, a plane-wave PAW code, using SCAN, a meta-GGA functional, with spin. DFT starts from a learned potential's guess (PET-MAD or PET-OMat) where that lies near the starting structure, and from the starting structure too where the guess goes far. A few collinear magnetic orders are tried wherever a moment survives, and the relaxation keeps the starting symmetry unless such an order lowers it. All this is at 0 K, for perfectly ordered crystals, without zero-point energy, spin–orbit coupling, a Hubbard U or long-range dispersion forces. VASP gives the energies, forces and stresses, and our own optimiser moves the atoms and the cell, with the stress corrected for the finite cutoff.", "caveats": ["The ground state's runs didn't search the filling of the open d or f shell, so a state of lower energy, perhaps with a gap, may have been missed."]}, "values": {"volume_Å3_per_atom": 19.27, "density_g_per_cm3": 4.7, "formation_energy_eV_per_atom": -1.811, "band_gap_eV": 0.1, "least_direct_gap_eV": 1.15, "magnetic_order": "ferrimagnetic", "net_spin_moment_μB_per_formula_unit": 1.0, "largest_atomic_spin_moment_μB": 0.68}, "structure": {"cell": {"a": 5.482, "c": 14.112}, "sites": [["Ba", "4e", 0, 0, 0.362], ["Cu", "2a", 0, 0, 0], ["Cu", "4c", 0, 0.5, 0], ["O", "8h", 0.2478, 0.2478, 0], ["Cl", "4d", 0, 0.5, 0.25]], "relaxed_in": "SCAN", "starting_structure": "a measured one from the Crystallography Open Database", "before_relaxation": {"space_group": "I4/mmm", "cell": {"a": 5.517, "c": 13.808}, "sites": [["Ba", "4e", 0, 0, 0.36], ["Cu", "2a", 0, 0, 0], ["Cu", "4c", 0, 0.5, 0], ["O", "8h", 0.25, 0.25, 0], ["Cl", "4d", 0, 0.5, 0.25]]}}, "measured": ["Measured at an unlisted temperature: a = 5.517 Å and c = 13.808 Å (Kipka and Müller-Buschbaum, Zeitschrift für anorganische und allgemeine Chemie, 1976; COD 2002172). The relaxed volume is 0.9% larger. In the measured cell, the relaxed fractional coordinates put every atom within 0.03 Å of its measured place."], "notes_on_the_results": {"notes": ["Relaxed Ba₂Cu₃O₄Cl₂: space group I4/mmm, 11 atoms in the primitive cell, 19.27 Å³ per atom, 4.70 g/cm³", "Neighbours: Ba has 4 O at 2.76 Å and 4 Cl at 3.16 Å. Cu1 has 4 O at 1.92 Å [CuO₄ square]. Cu2 has 4 O at 1.94 Å [CuO₄ square]. O has 3 Cu (1 at 1.92 and 2 at 1.94 Å) and 2 Ba at 2.76 Å. Cl has 4 Ba at 3.16 Å. The shortest Cu–Cu distance is 2.74 Å, Ba–Cu 3.36 Å and Ba–Ba 3.89 Å.", "Formation energy: −1.811 eV per atom, from bcc Ba (space group Im-3m), fcc Cu (space group Fm-3m), O₂ molecules and Cl₂ molecules.", "Magnetism: undecided, since the lowest states are too close to rank with confidence. One has opposed spins and no net moment, and the results here are for another, which is ferrimagnetic, with a net moment of 1.00 μB per formula unit (μ₀M = 0.055 T). Spins are opposed in half of the Cu1–Cu2 pairs at 2.74 Å and in all of the Cu2–Cu2 pairs at 3.88 Å. The pairs that O bridges at over 140° are Cu–O–Cu at 3.88 Å (179°), all opposed. The moments within atomic spheres, whose radii are about 0.4 of each atom's shortest bond and so grow with it, are Cu1 0.68, Cu2 ±0.56, O 0.08 μB.", "No state is clearly lower than this one, of those found from ten collinear starts. On the structure relaxed from parallel spins, rougher runs with fewer k-points give the states these energies in meV per Cu, by the share of pairs that are opposed: this order (half of Cu1–Cu2 at 2.74 Å, all of Cu2–Cu2 at 3.87 Å and all at 7.08 Å), −81; half of Cu1–Cu2 at 2.74 Å, all of Cu2–Cu2 at 3.87 Å and none at 7.08 Å, −75; half of Cu1–Cu2 at 2.74 Å, half of Cu2–Cu2 at 3.87 Å and none at 7.08 Å, −6.2; parallel (0.2 to 0.6 μB on Cu), 0. With each relaxed and with the full k-points, this state lies 78 meV per Cu below parallel spins. The list leaves out further states, from −6.1 up.", "Band gap (SCAN): 0.10 eV, indirect, from the zone-boundary point k = (0, 0, 1) to the zone-boundary point k = (0.5, 0.5, 0.5). Both edges belong to the majority spin. The least direct gap within one spin is 1.15 eV, at the zone-boundary point k = (0.5, 0.5, 0.5). Here k is in the reciprocal axes of the conventional cell."]}, "run_times": {"this_calculation": ["VASP, SCAN single point, 7 runs (11 atoms, light settings): from 3.0 min (75 k-points) to 6.5 min (75 k-points, spin-polarised) on 4 vCPUs (AMD EPYC), summing to 38 min.", "VASP, SCAN single point, 9 runs (spin-polarised): from 5.8 min (22 atoms, 32 k-points, light settings) to 17 min (22 atoms, 100 k-points) on 16 vCPUs, summing to 84 min.", "The learned potential PET-OMat, finite-difference Hessian to precondition DFT's relaxation, 6 runs: from 7 s to 11 s (both of those: 11 atoms) on 4 vCPUs (Intel Xeon), summing to 53 s.", "VASP, SCAN relaxation, 5 runs (11 atoms, spin-polarised): from 13 min (200 k-points, 3 steps) to 17 min (147 k-points, 3 steps) on 16 vCPUs, summing to 71 min.", "VASP, SCAN relaxation (22 atoms, 64 k-points, spin-polarised, 4 steps): 29 min on 32 vCPUs (Intel Xeon).", "VASP, SCAN single point with band energies (11 atoms, 200 k-points, bands at 143 k-points, spin-polarised): 19 min on 16 vCPUs (Intel Xeon).", "Together these used 64 vCPU-hours."]}}